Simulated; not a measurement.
{"formula": "CoCrN2", "space_group": "R3m", "property": "magnetic ordering temperature, exchange couplings and magnons", "method": {"name": "r²SCAN linear response, with a classical Monte Carlo", "program": "The DFT code and UppASD 6.0.2"}, "notes": ["The spins are turned slightly, with all the electrons free to relax, and the energy is mapped on E = −Σ J e·e over pairs of unit vectors, so a positive J favours parallel spins.", "The model leaves out anisotropy, which can hold a collinear order against a small gain.", "The Curie–Weiss temperature is much rougher than an ordering temperature, and can have the wrong sign where couplings compete.", "A coupling's neighbours are the number of such pairs that an atom of its first site has, on average.", "An element's sites are numbered as they come in the structure.", "The remaining notes are on the crystal's structure and ground state.", "r²SCAN can give a metal moments that are too large, or that the real one lacks, and can choose the wrong order.", "r²SCAN puts the magnetic metals Cr, Fe and Co too low in energy beside many of their compounds, so this crystal's energy above the hull may be too high."], "caution": "Some of these results are doubtful; see the notes after them.", "structure": {"cell": {"a": 3.104, "c": 14.787}, "sites": [["Co", "3a", 0, 0, 0], ["Cr", "3a", 0, 0, 0.4937], ["N", "3a", 0, 0, 0.3704], ["N", "3a", 0, 0, 0.8686]], "relaxed_in": "r²SCAN", "starting_structure": "a calculated one from the Alexandria database"}, "values": {"curie_temperature_K": null, "mean_field_temperature_K": null, "curie_weiss_temperature_K": -429, "model_keeps_the_order": false, "magnon_bandwidth_meV": null, "mean_spins_with_what_they_induce_μB": {"Co": 2.01, "Cr": 1.84}, "chief_couplings": [{"pair": "Co–Cr", "distance_Å": 2.97, "neighbours": 3, "spins": "opposed", "J_meV": -18.4}, {"pair": "Co–Cr", "distance_Å": 3.12, "neighbours": 3, "spins": "opposed", "J_meV": -11.9}, {"pair": "Co–Cr", "distance_Å": 4.3, "neighbours": 3, "spins": "opposed", "J_meV": -9.3}, {"pair": "Co–Cr", "distance_Å": 5.3, "neighbours": 6, "spins": "opposed", "J_meV": 3.1}, {"pair": "Co–Co", "distance_Å": 3.1, "neighbours": 6, "spins": "parallel", "J_meV": -3.0}, {"pair": "Co–Co", "distance_Å": 5.38, "neighbours": 6, "spins": "parallel", "J_meV": -4.1}, {"pair": "Co–Co", "distance_Å": 6.21, "neighbours": 6, "spins": "parallel", "J_meV": -7.4}, {"pair": "Cr–Cr", "distance_Å": 3.1, "neighbours": 6, "spins": "parallel", "J_meV": 11.0}]}, "ground_state": {"method": "r²SCAN", "program": "dft", "energy_above_hull_meV_per_atom": 125, "magnetic_order": "ferrimagnetic"}, "notes_on_the_results": {"notes": ["In this calculation it is a metal. The moments on N1 (0.13 μB) and N2 (0.11 μB) count as induced, and not as spins. Induced moments are by Hirshfeld's partitioning.", "All of one atom's couplings add up to: Co +12.7, Cr +177 meV. In such a sum each counts as positive where it favours this order. The model fades them out between 12 and 24 Å, and each sum is of the faded ones, though the chief couplings are given whole. In the model, parallel spins lie 99 meV per spin above this order, with the structure held.", "Cooled in UppASD, the model ends in a spiral or canted state, 3.6 meV per spin below this order. That gain is 7.0% of the cooled state's energy. In that state the Co–Cr pairs at 2.97 Å that are opposed in this order have a mean cosine of −0.79, and the Co–Co pairs at 6.21 Å that are parallel in this order have a mean cosine of +0.11.", "In a classical Monte Carlo (UppASD) the cooled state orders at 291 K, against 482 K in mean field. Since that state isn't the collinear order that was calculated, neither of its temperatures is given as a value. Couplings from small turns may not hold so far from the calculated order, so they suggest only that turning some spins would lower it. In a ferrimagnet the Curie–Weiss temperature describes only the susceptibility far above the transition, and says little about the transition itself.", "The response is on a k-mesh of 2,048 points, with a smearing of 0.1 eV.", "A metal's distant couplings converge slowly. In our test on 142 metals of up to 16 atoms, by the force theorem, a k-mesh 1.5 times as fine, with the couplings faded out by 36 Å, changed the mean-field temperature by a median 1%. It changed those stiffnesses and magnon speeds that we would give as values by a median 3%, and one in ten by over 14%, and it reversed the order's stability against small turns in 9 of the metals.", "The remaining notes are on the crystal's structure and ground state.", "Another structure of this formula, one from our own calculations in space group P-4m2, lies 39 meV per atom below the crystal."]}, "run_times": {"this_property": ["r²SCAN single point (4 atoms, 432 k-points, spin-polarised, light settings): 6 s on 4 vCPUs (AMD EPYC).", "r²SCAN single point with exchange couplings (4 atoms, 2,048 k-points, spin-polarised): 6.2 min on 4 vCPUs (Intel Xeon).", "UppASD, classical Heisenberg Monte Carlo temperature scan with the model's ground state (2 spins and 2,820 couplings per cell, supercells of some thousands of spins): 15 min on 4 vCPUs (Intel Xeon).", "Together these used 86 vCPU-minutes."]}}